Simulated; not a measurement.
{"subject": "a clean grain boundary", "material": "Ir (fcc)", "boundary": "Σ3 (22-1)/(001)[1-10] asymmetric tilt boundary", "method": "Plane-wave PAW DFT in our DFT code, at 0 K, without vibrations or spin–orbit coupling. The cell is a periodic bicrystal of 39 atoms, with two equivalent boundaries about 13 Å apart. r²SCAN relaxed its atoms (to 0.01 eV/Å, from a shaken start in place of the program's test for saddles) and its third vector, with the other two held at r²SCAN's bulk lattice. The boundary's energy is the bicrystal's excess over the perfect crystal, on the same k-points in the plane. The work of separation is the energy to part one boundary into two faces in the same repeat, so it has no plastic work and no larger reconstruction. The faces are as the cut leaves them, and may keep part of the boundary. r²SCAN relaxed the faces on a coarser mesh, and their energy is on the bicrystal's. The values in PBEsol and RPBE are single points on r²SCAN's structures, scaled evenly to each method's own bulk volume. The bicrystal's mesh has 156 k-points, a Gaussian smearing of 0.15 eV is extrapolated to none, and the smooth cutoff's middle is 570 eV in r²SCAN, 450 eV in PBEsol and 450 eV in RPBE. The search for lower electronic states was on for these energies.", "search": "Potentials only proposed the structures. 1,334 trials, many with annealing, varied the grains' slide and the boundary's number of atoms, in repeats of up to 3 coincidence cells. Most ran on the learned potential NEP89, and the learned potential PET-MAD ranked the best. The first two searches, which were independent, ended on the same energy. r²SCAN relaxed 3 candidates, and this is the lowest that ended soundly, or the simplest within 0.003 J/m² plus 0.7% of it. The cut is the weakest that the potential found among 22 flat and wavy ones, with the two weakest compared in r²SCAN.", "lab_check": "This sort missed its lab check, of clean boundaries in metals. The median of three of our higher-energy boundaries stood for a polycrystal. The energies were measured hot, and ours are at 0 K. Works of separation are unchecked.", "our_tests": "These are of samples from all our crystals. Of 62 boundaries searched again, about three times as long and from other seeds, 4 fell by 3 to 5% in energy and no other by over 1%. In 30, grains 1.7 times as thick changed the energy by 1.3% on average (at most 6.5%), and the excess volume by 0.03 Å (10% of its mean). Relaxing 13 again, with no symmetry and the program's own tolerances and test for saddles, left 12 within 0.5%, while one grain of the other transformed. On six, VASP's r²SCAN was within 3% of our DFT code's in the work of separation, and in the energy within 4%, or 0.003 J/m² for a twin of 0.02.", "geometry": {"disorientation_deg": 60.0, "lower_grain's_directions": {"x": "[1-10]", "y": "[-1-1-4]"}, "r²SCAN_lattice_constants_A": [3.845, 3.845, 3.845], "in_series": ["the misorientation of the (111) twin, on other planes through [1-10], at 54.7° (the plane's inclination to (111))"]}, "boundary_energy_J_m2": {"r²SCAN": 1.398, "PBEsol": 1.508, "RPBE": 1.275}, "work_of_separation_J_m2": {"r²SCAN": 4.62, "PBEsol": 4.86, "RPBE": 3.75}, "agreement": "The methods agree on the sign of the boundary's energy, and span 17% of r²SCAN's value. The methods agree on the sign of the work of separation, and span 24% of r²SCAN's value.", "r²SCAN_form": {"about": "A bond joins atoms within 3.28 Å. An atom is disturbed if its nearest shells, of twelve or more atoms, lie, as a root mean square, over a tenth of the shortest bond from their places in either grain. A hole's radius is the distance from its middle to the nearest nucleus. Counts are for one boundary.", "excess_volume_A3_per_A2": 0.26, "repeat_in_coincidence_cells": 1, "repeat's_area_A2": 22.2, "the_boundary's_plane_is": "no mirror or glide plane", "disturbed_atoms_per_nm2": 31.6, "net_bonds_missing_per_nm2": 18.0, "bonds_cut_in_separation_per_nm2": 36.1, "shortest_distances_A": {"bicrystal": {"Ir–Ir": 2.59}, "bulk": {"Ir–Ir": 2.72}}, "roomiest_hole's_radius_A": {"bicrystal": 2.07, "bulk": 1.92}}, "r²SCAN_sites": {"about": "The 8 most disturbed of the boundary's unlike sites, and then the bulk's.", "columns": ["element", "height_over_the_boundary_A", "in_each_repeat", "bonds", "shortest_bond_A", "mean_bond_A", "voronoi_volume_A3", "bader_charge_e"], "rows": [["Ir", 1.04, 1, 11, 2.64, 2.78, 16.0, 0.0], ["Ir", -0.47, 1, 11, 2.61, 2.67, 14.2, -0.05], ["Ir", -1.44, 1, 11, 2.67, 2.76, 16.1, -0.01], ["Ir", 1.41, 1, 11, 2.59, 2.68, 14.2, -0.02], ["Ir", -0.98, 1, 11, 2.59, 2.7, 14.5, 0.0], ["Ir", 1.27, 1, 10, 2.63, 2.68, 15.5, 0.02], ["Ir", -2.27, 1, 11, 2.65, 2.71, 14.8, -0.03], ["Ir", 3.12, 1, 12, 2.61, 2.72, 14.2, 0.01], ["Ir", "bulk", null, 12, 2.72, 2.72, 14.2, 0.0]]}, "r²SCAN_other_forms": [{"repeat_in_coincidence_cells": 1, "boundary_energy_J_m2": 1.568, "excess_volume_A3_per_A2": 0.26}], "r²SCAN_structure": {"about": "The relaxed bicrystal, in Cartesian Å. One boundary lies at z = 12.75, and the other at about -1.", "cell": [[2.719, 0.0, 0.0], [0.0, 8.156, 0.0], [-1.359, 2.116, 25.51]], "atoms": ["Ir 0.00 4.05 0.30", "Ir 1.36 1.81 0.76", "Ir 0.00 7.76 1.59", "Ir 1.36 5.43 2.22", "Ir 0.00 3.15 2.82", "Ir 1.36 0.94 3.48", "Ir 0.00 6.80 4.11", "Ir 1.36 4.50 4.74", "Ir 0.00 2.27 5.44", "Ir 1.36 8.16 6.04", "Ir 0.00 5.89 6.63", "Ir 1.36 3.66 7.34", "Ir 0.00 1.36 7.97", "Ir 1.36 7.22 8.59", "Ir 0.00 5.01 9.26", "Ir 1.36 2.73 9.86", "Ir 0.00 8.55 10.49", "Ir 1.36 6.35 11.32", "Ir 0.00 4.10 11.78", "Ir 1.36 1.78 12.29", "Ir 0.00 5.89 13.80", "Ir 0.00 8.52 14.03", "Ir 0.00 3.10 14.17", "Ir 1.36 4.54 15.87", "Ir 1.36 7.15 15.88", "Ir 1.36 1.70 15.95", "Ir 0.00 3.11 17.79", "Ir 0.00 5.82 17.85", "Ir 0.00 8.51 17.86", "Ir 1.36 1.76 19.73", "Ir 1.36 4.45 19.74", "Ir 1.36 7.16 19.80", "Ir 0.00 8.57 21.64", "Ir 0.00 3.12 21.71", "Ir 0.00 5.73 21.71", "Ir 1.36 7.17 23.42", "Ir 1.36 9.91 23.56", "Ir 1.36 4.38 23.79", "Ir 0.00 8.49 25.30"]}, "run_times": ["search for the boundary's low forms, on the learned potential NEP89 (in LAMMPS) and the learned potential PET-MAD, 2 runs: 275 to 323 s each on 16 vCPUs (AMD EPYC).", "r²SCAN relaxation of the bulk, in our DFT code (1 atoms): 14 s on 16 vCPUs (AMD EPYC).", "r²SCAN relaxation of one form of the boundary, with single points of it and of the perfect crystal, in our DFT code, 3 runs (38 to 42 atoms): 131 to 245 s each on 16 vCPUs (AMD EPYC).", "r²SCAN single points of the bicrystal and the perfect crystal, in our DFT code, 2 runs (19 to 39 atoms): 1,388 to 1,392 s each on 16 vCPUs (AMD EPYC, Intel Xeon).", "search for the weakest cut, on the learned potential PET-MAD (39 atoms): 36 s on 16 vCPUs (AMD EPYC).", "r²SCAN relaxation and single point of the cleaved cell, in our DFT code, 2 runs (39 atoms): 453 to 620 s each on 16 vCPUs (AMD EPYC).", "PBEsol relaxation of the bulk, in our DFT code (1 atoms): 16 s on 16 vCPUs (AMD EPYC).", "PBEsol single points of the bicrystal and the perfect crystal, in our DFT code (39 atoms): 576 s on 16 vCPUs (AMD EPYC).", "PBEsol single point of the cleaved cell, in our DFT code (39 atoms): 138 s on 16 vCPUs (AMD EPYC).", "RPBE relaxation of the bulk, in our DFT code (1 atoms): 12 s on 16 vCPUs (AMD EPYC).", "RPBE single points of the bicrystal and the perfect crystal, in our DFT code (39 atoms): 490 s on 16 vCPUs (AMD EPYC).", "RPBE single point of the cleaved cell, in our DFT code (39 atoms): 152 s on 16 vCPUs (AMD EPYC)."]}